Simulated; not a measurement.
{"formula": "Ti2PtAgAl2", "space_group": "P-6m2", "property": "magnetic ground state among collinear orders", "method": {"name": "r²SCAN", "program": "dft", "known_error": "On metals with no moment on V to Ni or in an f shell in our tests, it told rightly whether a magnet has a net moment or is an antiferromagnet in 4 of 7, gave moments to 7 of 18 that have no magnetic order, and made weak magnets' moments several times too large. Its competing phases and elements may have used any of our builds. Put on one zero, their energies agreed within 0.13 meV per atom in nine of ten, but about one magnetic run in fifty ended in another state."}, "notes": ["The moments are spins alone, and a site's is that within a sphere whose radius is about 0.4 of its atom's shortest bond.", "The values with spin–orbit coupling rest on a further run, with no atom moved and the spins started along c. All the others leave it out.", "The polarisation is averaged over about 0.1 eV.", "r²SCAN can give a metal moments that are too large, or that the real one lacks, and can choose the wrong order."], "caution": "Some of these results are doubtful; see the notes after them.", "values": {"magnetic_order": "ferromagnetic", "kind_of_order_is_decided_in_this_method": false, "net_moment_μB_per_formula_unit": 1.8, "magnetisation_T": 0.22, "site_moments_μB": {"Ti": 0.66, "Pt": 0.05, "Ag": 0.03}, "spin_polarisation_at_fermi_level_percent": 0, "with_spin_orbit": {"sizes_of_spin_moments_μB": {"Ti": 0.65}, "net_spin_moment_μB_per_formula_unit": 1.73}, "without_it_on_the_same_k_points": {"sizes_of_spin_moments_μB": {"Ti": 0.64}, "net_spin_moment_μB_per_formula_unit": 1.73}, "list_of_orders": [{"order": "parallel spins", "energy_meV_per_magnetic_atom": 0}, {"order": "spins opposed in all of the Ti–Ti pairs at 2.95 Å and 2/3 at 4.41 Å", "energy_meV_per_magnetic_atom": 5.0}, {"order": "spins opposed in none of the Ti–Ti pairs at 2.95 Å and 2/3 at 4.41 Å", "energy_meV_per_magnetic_atom": 11.8}, {"order": "spins opposed in all of the Ti–Ti pairs at 2.95 Å and none at 4.41 Å (0.5 μB on Ti)", "energy_meV_per_magnetic_atom": 13.7}]}, "structure": {"cell": {"a": 4.411, "c": 5.68}, "sites": [["Ti", "2g", 0, 0, 0.2403], ["Pt", "1c", "1/3", "2/3", 0], ["Ag", "1f", "2/3", "1/3", 0.5], ["Al", "1d", "1/3", "2/3", 0.5], ["Al", "1e", "2/3", "1/3", 0]], "relaxed_in": "r²SCAN", "starting_structure": "a calculated one from the Open Quantum Materials Database"}, "ground_state": {"method": "r²SCAN", "program": "dft", "energy_above_hull_meV_per_atom": 67}, "notes_on_the_results": {"notes": ["By their coarse meshes of k-points, the list's energies can be several meV off.", "The magnetic order is undecided, since the lowest states are too close to rank with confidence. One of them has opposed spins and no net moment, and the values are for another.", "This is the lowest state found from nine collinear starts. The list's distances and energies, per Ti, are from rougher runs with fewer k-points, on the structure relaxed from parallel spins. With the two compared states relaxed and with the full k-points, the best other state of short period (spins opposed in none of the pairs at 2.95 Å and 2/3 at 4.41 Å) lies 8.0 meV per Ti higher. An order that turns over less often, as with two layers up and two down, or unevenly, as with one spin in four, lies closer to parallel spins, at +3.7 meV per Ti with the full k-points, but isn't counted as the best other state. The list leaves out the state without moments, which lies at +77."]}}